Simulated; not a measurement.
{"material": "amorphous Sb₄₁Se₅₉", "nominal_atomic_percent": {"Sb": 41.0, "Se": 59.0}, "how_its_cells_were_made": "A learned potential (a NEP) cooled 6 melts of about 100 atoms (starting temperature 1200 K) at 0.7 to 2.1 K/ps, under 0.3 GPa, and another, PET-MAD, annealed them. VASP, in r²SCAN+rVV10 without spin, then relaxed each glass's atoms and volume at 0 K. The melts were cooled under a load, which was chosen to bring six trial glasses near their measured densities. So fast a quench leaves more disorder than a real glass has, and the composition may really crystallise or unmix.", "remarks": ["Some of these results are doubtful; see the notes after them."], "cells": 5, "density": {"method": "The volume that VASP's r²SCAN+rVV10 gave after the learned potential's quench.", "known_error": "It was about 4% under the measured density in 32 chalcogenide glasses and films.", "g_per_cm3": 5.23}, "thermal_conductivity": {"method": "Calculated by the harmonic theory of Allen and Feldman, in r²SCAN+rVV10 without spin, by our plane-wave PAW DFT code. That relaxed each cell's atoms again at its volume, to 0.003 eV/Å, and found its force constants by perturbation theory, at 300 eV and Γ. They were interpolated to 4×4×4 wavevectors, with the long-ranged forces of the Born charges. A mode's diffusivity sums its couplings to the others by the heat flux, and we gave that sum's delta function a Gaussian's standard deviation of 0.31 to 0.34 meV, which is four spacings of the lower half of the modes. The modes have Bose–Einstein statistics, and the structure is frozen at every temperature. Anharmonicity, the long free paths of sound waves, any electrons' heat and a film's interfaces are left out.", "known_error": "It usually reads low, and it failed its check on changes. For about 35 chalcogenide glasses and films at room temperature, it gave a median of about 0.75 of the measured value, and 0.6 to 1.15 for eight in ten. Most bulk selenides read about 0.7, as did Ge₂Sb₂Te₅, the best-measured film, while one laboratory's films and two Te-rich glasses mostly read high. It followed the changes among bulk Ge–Ga–Se glasses, but among like tellurides it did worse than assuming none. Other temperatures are unchecked, and many such glasses soften or crystallise below 600 K.", "numerical_tests": "In tests on about ten chalcogenide cells, another k-point moved the value at 300 K by up to 4%, and the recommended 500 eV by about 1% at most. Leaving out the Born charges' forces lowered it by 2 to 6%. VASP's force constants, with our own sum, gave 7% more in one cell. Twice the atoms moved GeSe₂'s by −1 ± 3%.", "cautions": ["Some of these results are doubtful; see the notes after them."], "at_300_k_w_per_m_k": 0.188, "its_standard_error_over_the_cells": 0.007, "by_cell_at_300_k_w_per_m_k": {"1": 0.211, "2": 0.177, "3": 0.179, "4": 0.197, "5": 0.177}, "thermal_diffusivity_at_300_k_mm2_per_s": 0.144, "by_temperature_w_per_m_k": {"100 K": 0.166, "150 K": 0.178, "200 K": 0.184, "250 K": 0.187, "300 K": 0.188, "400 K": 0.19, "500 K": 0.19, "600 K": 0.191}, "notes_on_the_results": {"cautions": ["In cell 3, some interpolated modes away from Γ are imaginary, and are left out."]}}, "minimum_thermal_conductivity": {"method": "Cahill and Pohl's formula, for comparison, with the speeds of sound from Voigt's averages of VASP's r²SCAN+rVV10 elastic constants. For those a learned potential proposed how the ions follow a strain.", "known_error": "It reads high. For about 35 chalcogenides, the value at 300 K was a median 1.3 times the measured one, and 1.1 to 2.1 for eight in ten. Such cells' Young's moduli average about 14% under the measured ones, so the speeds are probably a little low.", "longitudinal_and_transverse_speeds_km_per_s": [2.23, 1.21], "at_300_k_w_per_m_k": 0.26, "at_high_temperature_w_per_m_k": 0.26}, "thermodynamics": {"method": "Our harmonic sums over the same r²SCAN+rVV10 modes of our DFT code, at constant volume.", "known_error": "They weren't checked against measurements. They leave out anharmonicity, expansion, the glass transition and the configurational entropy.", "heat_capacity_j_per_g_k": {"100 K": 0.2, "150 K": 0.228, "200 K": 0.24, "250 K": 0.246, "300 K": 0.25, "400 K": 0.254, "500 K": 0.255, "600 K": 0.256}, "vibrational_entropy_at_300_k_j_per_k_and_mole_of_atoms": 45.3, "zero_point_energy_mev_per_atom": 21.5}, "vibrations": {"method": "Our sums over the same harmonic r²SCAN+rVV10 modes and Allen–Feldman diffusivities of our DFT code, with the cells pooled. A participation ratio is 1 where all atoms share a mode's energy equally.", "known_error": "They weren't checked against measurements. In four cells of various glasses, VASP's wavenumbers agreed within about 5 cm⁻¹ (root mean square). So small a cell describes the lowest band poorly, and overstates a localised mode's participation ratio.", "columns": ["per cent of the modes", "their mean diffusivity in mm²/s", "per cent of the conductivity at 300 K", "their mean participation ratio at Γ", "per cent of the infrared intensity at Γ, by the Born charges of every cell"], "by_wavenumber_per_cm": {"0 to 20": [3.1, 0.444, 9.7, 0.4, 0.6], "20 to 40": [9.7, 0.288, 20.0, 0.49, 3.0], "40 to 60": [12.8, 0.211, 19.3, 0.51, 5.2], "60 to 80": [13.2, 0.161, 15.2, 0.47, 9.0], "80 to 100": [11.8, 0.127, 10.7, 0.41, 9.3], "100 to 120": [7.8, 0.087, 4.8, 0.3, 8.2], "120 to 140": [4.2, 0.056, 1.6, 0.14, 8.2], "140 to 160": [4.1, 0.071, 2.0, 0.14, 12.2], "160 to 180": [7.4, 0.085, 4.3, 0.25, 19.6], "180 to 200": [10.4, 0.091, 6.3, 0.31, 14.5], "200 to 220": [11.2, 0.068, 5.1, 0.3, 7.8], "220 to 240": [4.4, 0.035, 1.0, 0.16, 2.5]}}, "dielectric_response": {"method": "Perturbation theory in r²SCAN+rVV10 by our DFT code, on one shifted k-point, with the ions' part from the harmonic modes at Γ. One soft mode can dominate that part in a cell, so these are medians over every cell.", "known_error": "These weren't checked against measurements, and defect levels in a quenched cell's gap can inflate them. In 99 chalcogenide cells the electronic constant was a median 6% above that of a method in VASP, and the static one 9%. In cells 1, 3, 4 and 5, the program warned that the k-points may be too few for this response.", "electronic_dielectric_constant": 10.4, "static_dielectric_constant": 31.2, "mean_born_charges_e": {"Sb": 3.04, "Se": -2.13}}, "notes_on_the_results": {"remarks": ["1 of the 6 melts showed Bragg peaks at first, and ended amorphous only when cooled again, faster.", "1 of the 6 melts ended with crystallites or stacked layers, and is left out."]}, "run_times": ["r²SCAN+rVV10 relaxation, perturbation theory with a field and Allen–Feldman sums in our DFT code, 5 runs (98 to 102 atoms): 752 to 3,015 s each on 16 vCPUs (AMD EPYC)."]}